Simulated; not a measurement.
{"formula": "Y5Pb3", "space_group": "P6_3/mcm", "property": "relaxed structure and ground state", "method": {"name": "RPBE", "program": "dft", "in_general": "The crystal is relaxed with density functional theory in a plane-wave PAW code, using RPBE, a GGA functional, with spin. DFT starts from a learned potential's guess (PET-MAD or PET-OMat) where that lies near the starting structure, and from the starting structure too where the guess goes far. A few collinear magnetic orders are tried wherever a moment survives, and the relaxation keeps the starting symmetry unless such an order lowers it. All this is at 0 K, for perfectly ordered crystals, without zero-point energy, spin–orbit coupling, a Hubbard U or long-range dispersion forces."}, "structure": {"cell": {"a": 9.153, "c": 6.734}, "sites": [["Y", "4d", "1/3", "2/3", 0], ["Y", "6g", 0.2377, 0, 0.25], ["Pb", "6g", 0.6055, 0, 0.25]], "relaxed_in": "RPBE", "starting_structure": "a calculated one from the Materials Project", "before_relaxation": {"space_group": "P6_3/mcm", "cell": {"a": 9.034, "c": 6.658}, "sites": [["Y", "4d", "1/3", "2/3", 0], ["Y", "6g", 0.2389, 0, 0.25], ["Pb", "6g", 0.6065, 0, 0.25]]}}, "values": {"volume_Å3_per_atom": 30.53, "density_g_per_cm3": 7.25, "formation_energy_eV_per_atom": -0.568, "band_gap_eV": 0.0, "magnetic_order": "none"}, "notes_on_the_results": {"notes": ["Relaxed Y₅Pb₃: space group P6_3/mcm, 16 atoms in the primitive cell, 30.53 Å³ per atom, 7.25 g/cm³", "Neighbours: Y1 has 6 Pb at 3.28 Å and 8 Y (2 at 3.37 and 6 at 3.95 Å). Y2 has 5 Pb (2 at 3.15, 1 at 3.37 and 2 at 3.66 Å) and 10 Y (2 at 3.77, 4 at 3.95 and 4 at 4.01 Å). Pb has 9 Y at 3.15 to 3.66 Å. The shortest Pb–Pb distance is 3.88 Å.", "Formation energy: −0.568 eV per atom, from hcp Y (space group P6_3/mmc) and fcc Pb (space group Fm-3m).", "Magnetism: no moments. No lower state came from starting with parallel or opposed spins.", "Band gap (RPBE): none, so it is a metal. The density of states at the Fermi level, averaged over about 0.1 eV, is 0.61 per eV per atom."]}, "run_times": {"this_calculation": ["RPBE single point, 9 runs (16 atoms): from 11 s (96 k-points, light settings) to 36 s (96 k-points, spin-polarised, light settings) on 4 vCPUs (AMD EPYC), summing to 3.6 min.", "RPBE single point, 2 runs (32 atoms, 48 k-points, spin-polarised, light settings): 21 to 24 s each on 16 vCPUs (AMD EPYC).", "RPBE relaxation (16 atoms, 96 k-points, 6 steps): 12 s on 16 vCPUs (AMD EPYC).", "RPBE single point with band energies (16 atoms, 150 k-points, bands at 68 k-points): 10 s on 16 vCPUs (AMD EPYC).", "Together these used 32 vCPU-minutes."]}}